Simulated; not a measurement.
{"formula": "Li2FeSiO4", "space_group": "Pmn2_1", "property": "relaxed structure and formation energy", "method": {"name": "r²SCAN+U (U = 2.5 eV on Fe)", "program": "dft", "known_error": "On oxides and halides with a U in our tests, it missed measured formation enthalpies by 0.03 eV per atom and volumes by 1% on average. Its competing phases and elements may have used any of our builds. Put on one zero, their energies agreed within 0.13 meV per atom in nine of ten, but about one magnetic run in fifty ended in another state."}, "notes": ["A learned potential took the relaxation's first steps, and DFT finished it. No distortion of lower symmetry was looked for, except any that an order of spins or orbitals brings, so the crystal may be unstable against one.", "The hull is built from a list of measured and predicted phases of these elements, in the same method. Most of those were relaxed by a learned potential and then loosely by DFT, which in a few left the potential's cell as it was.", "The energies of the metals with a U, and of O₂, F₂ and Cl₂, each have a shift that is fitted to measured formation enthalpies.", "A label such as O1 counts that element's sites, in the structure's order.", "The formation energy is relative to bcc Li, Fe's fitted energy, diamond Si and O₂'s fitted energy.", "Its gap is called direct or indirect in the zone of the magnetic cell, which is twice as large as the crystal's primitive cell and folds its bands.", "In our tests on oxides, the gap in r²SCAN with a U missed measured ones by 0.5 eV on average, and was about as often too wide as too narrow.", "r²SCAN+U can choose the wrong magnetic order, or give one to a crystal that really has none."], "caution": "Some of these results are doubtful; see the notes after them.", "structure": {"cell": {"a": 6.282, "b": 5.305, "c": 4.926}, "sites": [["Li", "4b", 0.25, 0.1689, 0], ["Fe", "2a", 0, 0.3211, 0.493], ["Si", "2a", 0, 0.6695, 0.0091], ["O", "2a", 0, 0.3737, 0.9115], ["O", "2a", 0, 0.6795, 0.3406], ["O", "4b", 0.2136, 0.8144, 0.898]], "relaxed_in": "r²SCAN+U (U = 2.5 eV on Fe)", "before_relaxation": {"source": "a measured one from the Crystallography Open Database", "space_group": "Pmn2_1", "cell": {"a": 6.278, "b": 5.351, "c": 4.972}, "sites": [["Li", "4b", 0.2462, 0.1692, 0], ["Fe", "2a", 0, 0.3281, 0.4911], ["Si", "2a", 0, 0.6682, 0.0025], ["O", "2a", 0, 0.3746, 0.9146], ["O", "2a", 0, 0.6733, 0.3404], ["O", "4b", 0.2184, 0.8148, 0.8884]]}}, "values": {"formation_energy_eV_per_atom": -2.491, "energy_above_hull_meV_per_atom": 0, "band_gap_eV": 3.08, "gap_is_direct": true, "least_direct_gap_eV": 3.08, "density_g_per_cm3": 3.27, "volume_Å3_per_atom": 10.26, "magnetic_order": "antiferromagnetic", "kind_of_order_is_decided_in_this_method": true, "net_moment_μB_per_formula_unit": 0.0, "dimensions_of_bonding": 3, "is_polar": true, "nearest_neighbours_Å": {"Si–O": 1.63, "Li–O": 1.93, "Fe–O": 1.99}, "neighbours": {"Li": "4 O (1 at 1.93, 2 at 1.96 and 1 at 1.98 Å) [LiO₄ tetrahedron, angles 107 to 113°]", "Fe": "4 O (2 at 1.99, 1 at 2.04 and 1 at 2.08 Å) [FeO₄ tetrahedron, angles 104 to 129°]", "Si": "4 O (1 at 1.63 and 3 at 1.64 Å) [SiO₄ tetrahedron]", "O1": "1 Si at 1.64 Å, 2 Li at 1.96 Å and 1 Fe at 2.08 Å", "O2": "1 Si at 1.63 Å, 2 Li at 1.93 Å and 1 Fe at 2.04 Å", "O3": "1 Si at 1.64 Å, 2 Li at 1.96 and 1.98 Å and 1 Fe at 1.99 Å"}, "shortest_distances_of_other_pairs_Å": {"Li–Fe": 3.0, "Li–Si": 3.01, "Fe–Si": 3.02, "Li–Li": 3.05}, "lowest_mixture_of_other_formulas": [{"formula": "Li4FeSi2O7", "space_group": "Cc", "share_of_atoms": 0.875, "formation_energy_eV_per_atom": -2.613, "structure_is_from": "the Materials Project"}, {"formula": "Fe3O4", "space_group": "Imma", "share_of_atoms": 0.109, "formation_energy_eV_per_atom": -1.65, "structure_is_from": "the Materials Project"}, {"formula": "Fe", "share_of_atoms": 0.016}], "energy_above_that_mixture_meV_per_atom": -24}, "measured": ["Measured at an unlisted temperature: a = 6.278 Å, b = 5.351 Å and c = 4.972 Å (Yabuuchi et al., Dalton Transactions, 2011; COD 7021867). The relaxed volume is 1.7% smaller. In the measured cell, the relaxed fractional coordinates put every atom within 0.05 Å of its measured place.", "The measured voltage against the metal of its Li atoms is about 3.1 V, from Li₂FeSiO₄ to LiFeSiO₄, in the first cycle, by electrochemical cycling (quoted by Lv et al., Physical Chemistry Chemical Physics, 2018).", "Measured: volume 10.44 Å³/atom (diffraction)."], "notes_on_the_results": {"notes": ["Through its 4 O, Li shares corners with 4 Li (Li–O–Li 101 to 109°), 4 Fe and 4 Si. Through its 4 O, Fe shares corners with 8 Li and 4 Si. Through its 4 O, Si shares corners with 8 Li and 4 Fe.", "Another structure of this formula, one from the Materials Project in space group Pnma, lies 1 meV per atom below the crystal, which counts as a tie, and has nearly the same volume.", "The relaxed crystal is itself among the listed phases, and the Materials Project or the COD lists a sample in its space group.", "The lowest calculated mixture of competing phases rests on the fitted energy of Fe, with which that metal's compounds are usually off by 0.1 eV for each of its atoms, and seldom by over 0.3. Alloys and other metal-rich compounds of Fe are left out in r²SCAN+U, and one of them might lower the mixture.", "Occupations of the d shells' natural orbitals, out of 1 for each spin, with U = 2.5 eV on Fe: Fe, majority 1.00 × 2, 0.99 × 3 and minority 0.99, 0.11, 0.07, 0.06, 0.05.", "The electrons with a U may settle in several states, and this is the lowest that a search found in this cell."]}, "run_times": {"relaxation_and_ground_state": ["r²SCAN+U single point, 12 runs: from 8 s (16 atoms, 72 k-points, light settings) to 43 s (16 atoms, 72 k-points, spin-polarised) on 4 vCPUs, summing to 3.7 min.", "r²SCAN+U single point, 8 runs (spin-polarised): from 10 s (32 atoms, 32 k-points, light settings) to 37 s (32 atoms, 120 k-points) on 16 vCPUs (AMD EPYC), summing to 2.0 min.", "r²SCAN+U search for the lowest filling of the orbitals, 2 runs (spin-polarised, light settings): 11 s (32 atoms, 8 k-points) and 92 s (16 atoms, 3×3×3 k-mesh) on 4 vCPUs (Intel Xeon 6975P-C).", "r²SCAN+U relaxation (16 atoms, 72 k-points, spin-polarised, 6 steps): 22 s on 4 vCPUs (AMD EPYC 9R45).", "r²SCAN+U single point with band energies (32 atoms, 120 k-points, bands at 91 k-points, spin-polarised): 41 s on 16 vCPUs (AMD EPYC).", "r²SCAN+U single point with band energies (32 atoms, 120 k-points, bands at 6 k-points, spin-polarised): 4 s on one H100 GPU.", "Together these used 66 vCPU-minutes and 4 s of an H100."]}}